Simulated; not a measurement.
{"formula": "Nb2VRh5", "space_group": "Pbam", "property": "relaxed structure and formation energy", "method": {"name": "r²SCAN", "program": "dft", "known_error": "On magnetic metals in our tests, it missed measured formation enthalpies by 0.08 eV per atom and volumes by 2% on average. Its competing phases and elements may have used any of our builds. Put on one zero, their energies agreed within 0.13 meV per atom in nine of ten, but about one magnetic run in fifty ended in another state."}, "notes": ["A learned potential took the relaxation's first steps, and DFT finished it. No distortion of lower symmetry was looked for, except any that an order of spins or orbitals brings, so the crystal may be unstable against one.", "The hull is built from a list of measured and predicted phases of these elements, in the same method. Most of those were relaxed by a learned potential and then loosely by DFT, which in a few left the potential's cell as it was.", "In our tests the cohesive energies of 22 transition metals missed by 0.4 eV per atom on average, and a compound carries its elements' errors in proportion.", "The states at the Fermi level are averaged over about 0.1 eV.", "A label such as Rh1 counts that element's sites, in the structure's order.", "The formation energy is relative to bcc Nb, bcc V and fcc Rh.", "Our list of phases has no other structure of this formula, so none was compared.", "r²SCAN can give a metal moments that are too large, or that the real one lacks, and can choose the wrong order."], "structure": {"cell": {"a": 5.487, "b": 10.951, "c": 3.895}, "sites": [["Nb", "4g", 0.2155, 0.3658, 0], ["V", "2b", 0, 0, 0.5], ["Rh", "2d", 0, 0.5, 0.5], ["Rh", "4g", 0.2242, 0.1168, 0], ["Rh", "4h", 0.0304, 0.7528, 0.5]], "relaxed_in": "r²SCAN", "before_relaxation": {"source": "a calculated one from the Alexandria database", "space_group": "Pbam", "cell": {"a": 5.518, "b": 11.007, "c": 3.949}, "sites": [["Nb", "4g", 0.2188, 0.3669, 0], ["V", "2b", 0, 0, 0.5], ["Rh", "2d", 0, 0.5, 0.5], ["Rh", "4g", 0.2248, 0.116, 0], ["Rh", "4h", 0.0283, 0.7541, 0.5]]}}, "values": {"formation_energy_eV_per_atom": -0.513, "energy_above_hull_meV_per_atom": 11, "cohesive_energy_eV_per_atom": 6.11, "band_gap_eV": 0.0, "states_at_fermi_level_per_eV_per_atom": 0.5, "unenhanced_sommerfeld_coefficient_mJ_per_K2_per_mol_of_atoms": 1.18, "density_g_per_cm3": 10.66, "volume_Å3_per_atom": 14.63, "magnetic_order": "antiferromagnetic", "kind_of_order_is_decided_in_this_method": true, "net_moment_μB_per_formula_unit": 0.0, "dimensions_of_bonding": 3, "is_polar": false, "nearest_neighbours_Å": {"V–Rh": 2.63, "Nb–Rh": 2.7}, "neighbours": {"Nb": "10 Rh at 2.70 to 2.80 Å and 2 V at 2.90 Å [cuboctahedron]", "V": "8 Rh (4 at 2.63, 2 at 2.71 and 2 at 2.74 Å) and 4 Nb at 2.90 Å [cuboctahedron]", "Rh1": "4 Nb at 2.71 Å, 2 V at 2.74 Å and 6 Rh (2 at 2.77 and 4 at 2.78 Å) [cuboctahedron]", "Rh2": "2 V at 2.63 Å, 4 Nb at 2.70 to 2.80 Å and 6 Rh (2 at 2.78, 2 at 2.79 and 2 at 2.80 Å) [cuboctahedron]", "Rh3": "4 Nb at 2.70 Å, 1 V at 2.71 Å and 7 Rh at 2.74 to 2.80 Å [cuboctahedron]"}, "shortest_distances_of_other_pairs_Å": {"Nb–Nb": 3.74, "V–V": 3.9}, "lowest_mixture_of_other_formulas": [{"formula": "NbRh3", "space_group": "P6_3/mmc", "share_of_atoms": 0.667, "formation_energy_eV_per_atom": -0.582, "structure_is_from": "the Materials Project"}, {"formula": "NbRh", "space_group": "P4/mmm", "share_of_atoms": 0.167, "formation_energy_eV_per_atom": -0.452, "structure_is_from": "the Materials Project"}, {"formula": "V3Rh", "space_group": "Pm-3n", "share_of_atoms": 0.167, "formation_energy_eV_per_atom": -0.365, "structure_is_from": "the Materials Project"}], "energy_above_that_mixture_meV_per_atom": 11}, "run_times": {"relaxation_and_ground_state": ["The learned potential PET-OMat, first guess at the structure, which DFT may not use (16 atoms): 10 s on 4 vCPUs (AMD EPYC).", "r²SCAN single point, 2 runs (16 atoms): 18 s (140 k-points, light settings) and 30 s (48 k-points, spin-polarised) on 4 vCPUs (Intel Xeon).", "r²SCAN single point, 15 runs (spin-polarised): from 7 s (16 atoms, 160 k-points, light settings) to 4.3 min (32 atoms, 240 k-points) on 16 vCPUs, summing to 11 min.", "r²SCAN relaxation, 3 runs (spin-polarised, 5 steps): from 36 s (32 atoms, 90 k-points) to 5.8 min (32 atoms, 96 k-points) on 16 vCPUs, summing to 7.0 min.", "r²SCAN single point with band energies (32 atoms, 240 k-points, bands at 109 k-points, spin-polarised): 2.4 min on 16 vCPUs (AMD EPYC).", "Together these used 5.6 vCPU-hours."]}}